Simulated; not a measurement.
{"film": "amorphous SrTiO₃", "guest": "Al", "method": "Plane-wave PAW DFT in our DFT code, at Γ, in fixed periodic cells with one added atom of the guest. Many starts were proposed by a learned potential, and r²SCAN found every structure here, with a cutoff of 330 eV, coarse grids and a held total spin. Energies are single points at those structures, with a free spin and the program's search for lower electronic states, in r²SCAN, r²SCAN+rVV10 and PBEsol at 570 eV, and in HSE06 and DD-PBE0 at 510 eV. (The cutoffs are smooth, and the program's warnings quote their upper ends, 10% higher.) Another method may prefer another site, spin or path than r²SCAN's. DD-PBE0 is PBE0 with 1/ε∞ of exact exchange, here 0.26. A full shell with a wide gap was tested for a magnetic state only in r²SCAN. There is no spin–orbit coupling, and no thermal or zero-point term. A cell's highest filled and lowest empty Kohn–Sham levels are given where they lie at the guest, shifted for its images, which can put them outside the gap.", "cells": "The film is modelled by 6 periodic cells, with no surface, which were chosen from 8 for a low energy and a wide gap. First the learned potential PET-MAD-S 1.6 quenched them from the melt at a median rate of about 60 K/ps, with springs to keep hot anions from pairing. r²SCAN, in an earlier build of our DFT code, then aged each by keeping whichever of over 100 local disturbances lowered it, and r²SCAN+rVV10 relaxed it to zero stress. This record uses 2 of them.", "check_against_measurements": "We found no measured energy of solution or charge level to check these against. Ten ions' bonds in silica, two silicate glasses and As₂Se₃ were a mean of 3.7% from those in X-ray absorption, and mostly too long, which missed our mark of 3%. The measured ions have compensating charges nearby, which these lack, and six are in a glass of another composition.", "known_errors": "Cells scatter by a median 0.14 eV, and in 10 trials another seed's first search moved the stablest energy by a mean of 0.15 eV (each about 6% of a typical one), and at worst by 0.65 eV. In cells four times as large, 9 energies at charge +1 moved by a mean of 0.02 eV (about 1%), 16 at +2 by 0.10 eV (2%), and 10 at higher charges by 0.25 eV (5%), and at worst by 0.53 eV. About a tenth of charged sites have a potential that is centred away from the guest, and can be further off. VASP's r²SCAN, at the same structures, differed from 21 energies of solution by a mean of 0.04 eV (1.5%). A search twice as hard found a site over 0.1 eV lower for 16 of 81 charges, and ended that much higher for 3. Real films have rarer and deeper sites, and other defects, than a few small cells do, and their density may differ.", "film_alone": {"atoms_in_a_cell": {"O": 63, "Sr": 21, "Ti": 21}, "density_g_per_cm3": 4.22, "r²SCAN_permittivity_at_Γ_as_a_median_of_three_cells": {"static": 15.32, "optical": 3.8}, "gap_at_Γ_eV": {"r²SCAN": 3.57, "r²SCAN+rVV10": 3.56, "PBEsol": 3.17, "HSE06": 4.8, "DD-PBE0": 5.67}}, "definitions": "An energy of solution is that of moving one atom from its own crystal (fcc Al, relaxed in each semilocal method on a dense mesh), or from the vacuum, to the lowest site found in a cell. Any electrons go to or from the middle of that method's gap. A real contact sets another Fermi level, and each eV higher adds the charge × 1 eV, so a negative energy needn't mean that the metal dissolves. A charge is the whole cell's, and needn't be the guest's oxidation state. Its images are corrected by Kumagai and Oba's scheme. Charges from 0 to +3 were tried. A learned potential relaxed over 100 starts in a cell, in its voids and its bonds, and at each charge r²SCAN relaxed the lowest few and some others. In cell 1 r²SCAN also started from low sites found there for Ru, Mo and Ir. In cell 2 r²SCAN also started from low sites found there for Rh. The guest replaces no atom, so a slow reaction with the film could end lower. A charge has values only if r²SCAN leaves no loose electron, hole or spin in the film in at least half of the cells, though the film's own bonds may take up or give a pair of electrons. A level under 0 or over the gap lies in a band. Two of the film's atoms count as bonded up to 0.33 Å over their covalent radii's sum, unless both are Si, Ge, B or P and they share two or more N, O or C neighbours. A bond is listed as broken or made only if their distance also changes by over 0.5 Å, and a metal's contacts with metals, Si or Ge aren't listed.", "stablest_charge_at_mid-gap": {"r²SCAN": "+3", "r²SCAN+rVV10": "+3", "PBEsol": "+3", "HSE06": "+3", "DD-PBE0": "+3"}, "its_mean_energy_of_solution_eV": {"from_its_crystal": {"r²SCAN": -4.26, "r²SCAN+rVV10": -4.33, "PBEsol": -3.84}, "from_the_free_atom": {"r²SCAN": -7.85, "r²SCAN+rVV10": -8.07, "PBEsol": -7.64, "HSE06": -7.98, "DD-PBE0": -8.05}}, "references'_moments_μB": {"the_free_atom": 1.0}, "methods_agree_on": {"the_sign_from_its_crystal": true, "the_sign_from_the_free_atom": true}, "by_charge": {"+3": {"mean_from_its_crystal_eV": {"r²SCAN": -4.26, "r²SCAN+rVV10": -4.33, "PBEsol": -3.84}, "mean_from_the_free_atom_eV": {"r²SCAN": -7.85, "r²SCAN+rVV10": -8.07, "PBEsol": -7.64, "HSE06": -7.98, "DD-PBE0": -8.05}, "r²SCAN_lowest_sites": {"cell 1": {"from_its_crystal_eV": -4.48, "charge_correction_in_that_eV": 0.88, "film's_bonds_changed": {"broken": {"Sr–O": 1}, "made": {"Sr–O": 1}}, "neighbours_Å": "O 1.75, O 1.76, O 1.79, O 1.80", "guest's_Bader_charge_e": 2.55, "cell's_moment_μB": 0, "atoms_within_3.6_Å_of_the_guest_xyz": "O 1.17 -0.77 1.06; O 0.44 1.38 -0.99; O -1.14 0.32 1.34; O -0.57 -1.20 -1.22; Ti 0.15 -0.50 2.71; Ti -2.07 -0.46 -2.13; Sr -1.88 2.35 0.22; Sr 1.07 -0.42 -3.03; Sr 1.59 -2.86 -0.21; O -3.06 0.57 -1.06; Ti 2.10 2.59 -0.69; O 1.71 2.90 0.99"}, "cell 2": {"from_its_crystal_eV": -4.04, "charge_correction_in_that_eV": 0.84, "film's_bonds_changed": {"broken": {"Sr–O": 1}}, "neighbours_Å": "O 1.81, O 1.82, O 1.83, O 1.85, O 2.00", "guest's_Bader_charge_e": 2.57, "cell's_moment_μB": 0, "atoms_within_3.6_Å_of_the_guest_xyz": "O 1.33 -0.39 1.17; O -1.35 -0.95 0.77; O 0.38 1.12 -1.40; O 0.35 -1.38 -1.17; O -0.64 1.32 1.37; Ti -0.06 -0.69 2.54; Ti 0.87 -0.32 -2.61; Ti -2.48 0.56 1.48; Sr -0.58 3.26 -0.12; O -3.06 1.43 -0.06; Sr 3.48 -0.01 -0.24"}}}}, "charges_with_no_value": {"0": "In r²SCAN an electron lies in the film, away from the guest, in most or all of the cells.", "+1": "In r²SCAN an electron lies in the film, away from the guest, in most or all of the cells.", "+2": "In r²SCAN an electron lies in the film, away from the guest, in most or all of the cells."}, "run_times": ["the guest's starting places, by geometry alone, 2 runs: 4 to 5 s each on 4 vCPUs (AMD EPYC).", "relaxations with a learned potential, and not DFT, 16 runs (106 atoms): 6 to 20 s each on one shared H100.", "relaxations at each charge, in r²SCAN at the searches' cutoff, in our DFT code, 2 runs (106 atoms): 842 to 1,016 s each on 8 vCPUs (Intel Xeon).", "relaxations at each charge, in r²SCAN at the searches' cutoff, in our DFT code, 2 runs (106 atoms): 50 to 898 s each on 4 vCPUs (AMD EPYC).", "single points in r²SCAN, then r²SCAN+rVV10, then PBEsol, with the search for lower states, in our DFT code, 4 runs (105 to 106 atoms): 117 to 230 s each on 8 vCPUs (AMD EPYC).", "single points in HSE06, then DD-PBE0, with the search for lower states, in our DFT code, 3 runs (105 to 106 atoms): 17 to 21 s each on one H200.", "relaxations of the film with the guest taken out, in r²SCAN at the searches' cutoff, in our DFT code, 2 runs (105 atoms): 58 to 109 s each on 4 vCPUs (AMD EPYC, Intel Xeon).", "single points in HSE06, then DD-PBE0, with the search for lower states, in our DFT code (106 atoms): 1,160 s on 16 vCPUs (Intel Xeon).", "the free atom in r²SCAN, in our DFT code (1 atoms): 227 s on 8 vCPUs (AMD EPYC).", "the free atom in r²SCAN+rVV10, in our DFT code (1 atoms): 298 s on 8 vCPUs (AMD EPYC).", "the free atom in PBEsol, in our DFT code (1 atoms): 52 s on 8 vCPUs (AMD EPYC).", "the free atom in HSE06, in our DFT code (1 atoms): 107 s on 8 vCPUs (AMD EPYC).", "the free atom in DD-PBE0, in our DFT code (1 atoms): 117 s on 8 vCPUs (AMD EPYC).", "the guest's own crystal, relaxed in r²SCAN, in our DFT code (1 atoms): 9 s on 8 vCPUs (AMD EPYC).", "the guest's own crystal, relaxed in r²SCAN+rVV10, in our DFT code (1 atoms): 8 s on 8 vCPUs (AMD EPYC).", "the guest's own crystal, relaxed in PBEsol, in our DFT code (1 atoms): 6 s on 8 vCPUs (AMD EPYC)."]}